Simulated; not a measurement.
{"formula": "Tl2Hg3Te4", "space_group": "C2/c", "property": "relaxed structure and ground state", "method": {"name": "r²SCAN", "program": "dft", "spin_orbit_shift_from": {"band gap": "r²SCAN+SOC", "formation energy": "r²SCAN+SOC"}, "in_general": "The crystal is relaxed with density functional theory in a plane-wave PAW code, using r²SCAN, a meta-GGA functional, with spin. DFT starts from a learned potential's guess (PET-MAD or PET-OMat) where that lies near the starting structure, and from the starting structure too where the guess goes far. A few collinear magnetic orders are tried wherever a moment survives, and the relaxation keeps the starting symmetry unless such an order lowers it. All this is at 0 K, for perfectly ordered crystals, without zero-point energy, spin–orbit coupling, a Hubbard U or long-range dispersion forces."}, "caution": "Some of these results are doubtful; see the notes after them.", "structure": {"cell": {"a": 13.034, "b": 7.421, "c": 14.25, "beta": 117.24}, "sites": [["Tl", "8f", 0.1667, 0.0907, 0.0488], ["Hg", "4e", 0, 0.1385, 0.25], ["Hg", "8f", 0.0545, 0.3751, 0.6506], ["Te", "8f", 0.1015, 0.3613, 0.434], ["Te", "8f", 0.1825, 0.096, 0.7626]], "relaxed_in": "r²SCAN", "starting_structure": "a measured one from the Crystallography Open Database", "before_relaxation": {"space_group": "C2/c", "cell": {"a": 12.648, "b": 7.357, "c": 13.701, "beta": 117.48}, "sites": [["Tl", "8f", 0.1516, 0.0912, 0.0383], ["Hg", "4e", 0, 0.1381, 0.25], ["Hg", "8f", 0.0692, 0.3858, 0.6519], ["Te", "8f", 0.1053, 0.3702, 0.4337], ["Te", "8f", 0.185, 0.0987, 0.7702]]}}, "values": {"volume_Å3_per_atom": 34.04, "density_g_per_cm3": 8.24, "formation_energy_eV_per_atom": -0.26, "cohesive_energy_eV_per_atom": 1.89, "band_gap_eV": 1.15, "least_direct_gap_eV": 1.15, "formation_energy_with_spin_orbit_eV_per_atom": -0.243, "band_gap_with_spin_orbit_eV": 1.0, "magnetic_order": "none"}, "measured": ["Measured at an unlisted temperature: a = 12.648 Å, b = 7.357 Å, c = 13.701 Å and β = 117.48° (Johnsen et al., Chemistry of Materials, 2011; COD 4000819). The relaxed volume is 8.3% larger. In the measured cell, the relaxed fractional coordinates put every atom within 0.20 Å of its measured place."], "notes_on_the_results": {"notes": ["Relaxed Tl₂Hg₃Te₄: space group C2/c, 18 atoms in the primitive cell, 34.04 Å³ per atom, 8.24 g/cm³", "Neighbours: Tl has 4 Te at 3.27 to 3.66 Å and 1 Hg at 3.65 Å [TlTe₄, all to one side, with angles of 66 to 155°; 2 more Te at 4.14 to 4.18 Å]. Hg1 has 4 Te (2 at 2.86 and 2 at 2.89 Å) [HgTe₄ tetrahedron, angles 106 to 115°]. Hg2 has 4 Te (2 at 2.68, 1 at 3.41 and 1 at 3.48 Å, the nearest two 166° apart) and 1 Tl at 3.65 Å [HgTe₄, with angles of 77 to 166°]. Te1 has 3 Hg (1 at 2.68, 1 at 2.86 and 1 at 3.41 Å, the nearest two 94° apart) and 2 Tl at 3.38 and 3.66 Å. Te2 has 3 Hg (1 at 2.68, 1 at 2.89 and 1 at 3.48 Å, the nearest two 99° apart) and 2 Tl at 3.27 and 3.41 Å. The shortest Hg–Hg distance is 3.71 Å and Tl–Tl 3.87 Å.", "DFT ends in this structure both from the starting structure and from a learned potential's guess.", "Formation energy: −0.260 eV per atom, from hcp Tl (space group P6_3/mmc), solid Hg (space group R-3m) and trigonal Te (space group P3_121).", "Magnetism: no moments survive from a start with parallel spins.", "Band gap (r²SCAN): 1.15 eV, direct, at Γ.", "Band gap in r²SCAN, with spin–orbit coupling: 1.00 eV, against 1.15 eV without it. The edges weren't searched for, so the gap with it may be narrower. With it the gap is direct, or nearly so.", "In r²SCAN the coupling raises the formation energy by 0.017 eV per atom, to −0.243."], "on_the_method": {"caveats": ["The edges weren't searched for, so the gap with spin–orbit coupling may be narrower. With it the gap is direct, or nearly so."]}}, "run_times": {"this_calculation": ["r²SCAN single point, 3 runs (18 atoms, 15 k-points): from 9 s to 24 s (spin-polarised) on 4 vCPUs (AMD EPYC), summing to 55 s.", "r²SCAN relaxation, 4 runs (18 atoms): from 9 s (15 k-points, 6 steps) to 23 s (60 k-points, 2 steps) on 16 vCPUs, summing to 69 s.", "r²SCAN single point with band energies (18 atoms, 15 k-points, bands at 54 k-points): 27 s on 16 vCPUs (Intel Xeon).", "r²SCAN single point with band energies (18 atoms, 15 k-points, bands at 5 k-points): 12 s on 4 vCPUs (AMD EPYC).", "r²SCAN+SOC single point with band energies (18 atoms, 15 k-points, bands at 11 k-points): 20 s on 16 vCPUs (Intel Xeon).", "Together these used 35 vCPU-minutes."]}}